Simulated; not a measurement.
{"formula": "CaLaAgTe3", "space_group": "P2_1/m", "property": "Bader charges", "method": {"name": "r²SCAN+rVV10, with Bader's analysis of the density", "program": "our DFT code", "known_error": "In our tests on over 100 crystals, our DFT code's and VASP's mean charges of an element differed by 0.01 e in the median, and by about 0.3 e at most, in perchlorates, where our DFT code's match a calculation with all the electrons."}, "notes": ["Sites are numbered by element in the order of the structure's list, and are given only where an element's atoms differ by 0.05 e or more.", "A Bader charge is not an oxidation state: in a salt it's usually smaller, and in an alloy it also counts how the atoms share the space.", "Our own script averages the atoms' charges, and gives any maximum of the density on a bond between two like atoms of a non-metal or metalloid to those atoms.", "The values leave out spin–orbit coupling.", "The remaining notes are on the crystal's structure and ground state.", "r²SCAN+rVV10 puts Cu's and Ag's filled d levels too high, so such a compound's gap is typically 0.6 to 1.1 eV too narrow, and can close.", "With spin–orbit coupling a gap in r²SCAN+rVV10 is usually too narrow, so it needn't be nearer the real one than the gap without."], "values": {"mean_charges_e": {"Ag": 0.0, "Ca": 1.5, "La": 1.72, "Te": -1.07}, "charges_of_unlike_sites_e": {"Te1": -1.09, "Te2": -1.28, "Te3": -0.85}, "mean_basin_volumes_Å3": {"Ag": 21.5, "Ca": 15.6, "La": 23.0, "Te": 44.1}}, "structure": {"cell": {"a": 8.74, "b": 4.39, "c": 10.256, "beta": 101.99}, "sites": [["Ag", "2e", 0.0807, 0.25, 0.0792], ["Ca", "2e", 0.2039, 0.25, 0.7716], ["La", "2e", 0.6833, 0.25, 0.6711], ["Te", "2e", 0.0602, 0.25, 0.3502], ["Te", "2e", 0.5873, 0.25, 0.3442], ["Te", "2e", 0.7359, 0.25, 0.988]], "relaxed_in": "r²SCAN+rVV10", "starting_structure": "a calculated one from the Open Quantum Materials Database"}, "ground_state": {"method": "r²SCAN+rVV10", "program": "our DFT code", "energy_above_hull_meV_per_atom": 62, "magnetic_order": "none"}, "run_times": {"this_property": ["Our DFT code, r²SCAN+rVV10 single point with Bader charges (12 atoms, 100 k-points): 14 s on 16 vCPUs (AMD EPYC)."]}}